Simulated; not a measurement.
{"formula": "Mg2ZnO3", "space_group": "P-3m1", "property": "infrared spectrum", "method": {"name": "r²SCAN, from the harmonic vibrations at Γ and the Born charges", "program": "dft", "known_error": "In our tests of r²SCAN on 200 measured infrared and Raman lines of 41 crystals, half of the frequencies were within 1.6% and nine in ten within 7%, soft ones worst, but no intensity was compared with a measurement."}, "notes": ["By symmetry, the optical modes are 2A1g + 2Eg, seen in Raman spectra alone; and 3A2u + 3Eu, seen in infrared spectra alone.", "Only a few kinds of bond are examined in naming a mode's motion, so it may also stretch others.", "The lines are at their harmonic, transverse frequencies. Stability away from Γ wasn't calculated. Intensities are areas, averaged over directions and for a mole of the formula as it's written. A relative one has the largest as 100, and is null where symmetry forbids the line. Brackets give the direction of the field that is absorbed. Only the main shares of the kinetic energy are given.", "The remaining notes are on the crystal's structure and ground state.", "The gap in r²SCAN is typically 20 to 30% too narrow, by our tests."], "caution": "The crystal's structure or ground state is in some doubt; see the notes after the results.", "structure": {"cell": {"a": 2.991, "c": 7.307}, "sites": [["Mg", "2d", "1/3", "2/3", 0.3341], ["Zn", "1a", 0, 0, 0], ["O", "1b", 0, 0, 0.5], ["O", "2d", "1/3", "2/3", 0.8283]], "relaxed_in": "r²SCAN", "starting_structure": "a calculated one from the Materials Project"}, "values": {"infrared_active_lines": 6, "strongest_line_cm-1": 384, "its_intensity_km_per_mol": 1544, "total_intensity_km_per_mol": 3682, "highest_polar_longitudinal_frequency_cm-1": 689, "lines": [{"frequency_cm-1": 142, "symmetry": "Eu (⊥ c)", "relative_intensity": 8, "raman_active": false, "kinetic_energy": "Zn 58%, Mg 27%, O 15%"}, {"frequency_cm-1": 199, "symmetry": "Eg", "relative_intensity": null, "raman_active": true, "kinetic_energy": "Mg 58%, O 42%"}, {"frequency_cm-1": 293, "symmetry": "A2u (∥ c)", "relative_intensity": 19, "raman_active": false, "kinetic_energy": "Zn 53%, O 41%", "motion": "stretches Zn–O"}, {"frequency_cm-1": 327, "symmetry": "Eu (⊥ c)", "relative_intensity": 50, "raman_active": false, "kinetic_energy": "O 90%"}, {"frequency_cm-1": 346, "symmetry": "Eg", "relative_intensity": null, "raman_active": true, "kinetic_energy": "O 58%, Mg 42%", "motion": "stretches Mg–O"}, {"frequency_cm-1": 376, "symmetry": "A2u (∥ c)", "relative_intensity": 58, "raman_active": false, "kinetic_energy": "Mg 54%, O 44%", "motion": "stretches Mg–O"}, {"frequency_cm-1": 384, "symmetry": "Eu (⊥ c)", "relative_intensity": 100, "raman_active": false, "kinetic_energy": "O 64%, Mg 36%", "motion": "stretches Mg–O"}, {"frequency_cm-1": 411, "symmetry": "A1g", "relative_intensity": null, "raman_active": true, "kinetic_energy": "Mg 58%, O 42%"}, {"frequency_cm-1": 595, "symmetry": "A2u (∥ c)", "relative_intensity": 3, "raman_active": false, "kinetic_energy": "O 85%", "motion": "stretches Mg–O"}, {"frequency_cm-1": 635, "symmetry": "A1g", "relative_intensity": null, "raman_active": true, "kinetic_energy": "O 58%, Mg 42%", "motion": "stretches Mg–O"}]}, "ground_state": {"method": "r²SCAN", "program": "dft", "energy_above_hull_meV_per_atom": 34, "magnetic_order": "none"}, "notes_on_the_results": {"notes": ["The Born charges, as means over directions and each element's atoms, are 2.07 for Mg, 2.19 for Zn and −2.11 for O.", "The remaining notes are on the crystal's structure and ground state.", "Learned potentials relaxed some other structures of this formula and put them higher, and DFT didn't calculate them, so one may still be lower."]}, "run_times": {"this_property": ["r²SCAN DFPT Γ-point phonons, permittivity and Born charges with their ground state (6 atoms, 243 k-points, further k-points of its own for the field's response): 12 s on 4 vCPUs (AMD EPYC 9R45)."]}}